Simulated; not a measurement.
{"formula": "Ti6CuBi2", "space_group": "P-62m", "property": "magnetic ground state among collinear orders", "method": {"name": "r²SCAN", "program": "dft", "known_error": "On metals with no moment on V to Ni or in an f shell in our tests, it told rightly whether a magnet has a net moment or is an antiferromagnet in 4 of 7, gave moments to 7 of 18 that have no magnetic order, and made weak magnets' moments several times too large. Its competing phases and elements may have used any of our builds. Put on one zero, their energies agreed within 0.13 meV per atom in nine of ten, but about one magnetic run in fifty ended in another state."}, "notes": ["The moments are spins alone, and a site's is that within a sphere whose radius is about 0.4 of its atom's shortest bond.", "A label such as Ti1 counts that element's sites, in the structure's order.", "The values with spin–orbit coupling rest on a further run, with no atom moved and the spins started along c. All the others leave it out.", "r²SCAN can give a metal moments that are too large, or that the real one lacks, and can choose the wrong order."], "caution": "Some of these results are doubtful; see the notes after them.", "values": {"magnetic_order": "antiferromagnetic", "kind_of_order_is_decided_in_this_method": true, "net_moment_μB_per_formula_unit": 0.0, "site_moments_μB": {"Ti1": [0.67, -0.67, 0.43, -0.43], "Cu": [0.04, -0.04]}, "with_spin_orbit": {"sizes_of_spin_moments_μB": {"Ti": {"from": 0.0, "to": 0.7}}}, "without_it_on_the_same_k_points": {"sizes_of_spin_moments_μB": {"Ti": {"from": 0.0, "to": 0.68}}}, "list_of_orders": [{"order": "the ground state's order (spins opposed in all of the Ti1–Ti1 pairs at 3.64 Å and 2/3 at 3.93 Å)", "energy_meV_per_magnetic_atom": -6.3}, {"order": "spins opposed in none of the Ti1–Ti1 pairs at 3.64 Å and 2/3 at 3.93 Å (0.4 μB on Ti)", "energy_meV_per_magnetic_atom": -1.4}, {"order": "parallel spins (0.3 μB on Ti)", "energy_meV_per_magnetic_atom": 0}, {"order": "no moments", "energy_meV_per_magnetic_atom": 4.4}]}, "structure": {"cell": {"a": 7.303, "c": 3.633}, "sites": [["Ti", "3f", 0.3813, 0, 0], ["Ti", "3g", 0.769, 0, 0.5], ["Cu", "1a", 0, 0, 0], ["Bi", "2d", "1/3", "2/3", 0.5]], "relaxed_in": "r²SCAN", "starting_structure": "a calculated one from the Alexandria database"}, "ground_state": {"method": "r²SCAN", "program": "dft", "energy_above_hull_meV_per_atom": 39}, "notes_on_the_results": {"notes": ["By their coarse meshes of k-points, the list's energies can be several meV off.", "Spins are opposed in all of the Ti1–Ti1 pairs at 3.63 Å and in 2/3 at 3.95 Å.", "This is the lowest state found from seven collinear starts. The list's distances and energies, per magnetic atom, are from rougher runs with fewer k-points, on the structure relaxed from parallel spins. With the two compared states relaxed and with the full k-points, this state lies 7.7 meV per magnetic atom below parallel spins. The atoms that count as magnetic here are half of the Ti.", "In its magnetic order, a distortion strains the crystal by up to 0.3% and shifts atoms by up to 0.01 Å, which is averaged out in the structure that is given."]}}